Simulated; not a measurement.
{"formula": "La5Ni4", "space_group": "C2/m", "property": "Bader charges", "method": {"name": "r²SCAN, with Bader's analysis of the density", "program": "our DFT code", "known_error": "In our tests on over 100 crystals, our DFT code's and VASP's mean charges of an element differed by 0.01 e in the median, and by about 0.3 e at most, in perchlorates, where our DFT code's match a calculation with all the electrons."}, "notes": ["Sites are numbered by element in the order of the structure's list, and are given only where an element's atoms differ by 0.05 e or more.", "A Bader charge is not an oxidation state: in a salt it's usually smaller, and in an alloy it also counts how the atoms share the space.", "Our own script averages the atoms' charges, and gives any maximum of the density on a bond between two like atoms of a non-metal or metalloid to those atoms.", "Electrons between the atoms, as in an electride, count as an atom's unless the density has a maximum there."], "structure": {"cell": {"a": 11.979, "b": 3.823, "c": 10.289, "beta": 109.61}, "sites": [["La", "2a", 0, 0, 0], ["La", "4i", 0.0995, 0, 0.3966], ["La", "4i", 0.224, 0, 0.817], ["Ni", "4i", 0.3986, 0, 0.394], ["Ni", "4i", 0.4603, 0, 0.1788]], "relaxed_in": "r²SCAN", "starting_structure": "a calculated one from the Alexandria database"}, "values": {"mean_charges_e": {"La": 0.98, "Ni": -1.22}, "charges_of_unlike_sites_e": {"La1": 0.72, "La2": 1.13, "La3": 0.95, "Ni1": -1.15, "Ni2": -1.3}, "mean_basin_volumes_Å3": {"La": 26.5, "Ni": 22.4}}, "ground_state": {"method": "r²SCAN", "program": "our DFT code", "energy_above_hull_meV_per_atom": 16, "magnetic_order": "none"}, "run_times": {"this_property": ["Our DFT code, r²SCAN single point with Bader charges (9 atoms, 432 k-points): 20 s on 16 vCPUs (AMD EPYC)."]}}